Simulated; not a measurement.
{"formula": "C3H8NO6PZn", "space_group": "P2_1/c", "property": "orbital make-up of the electronic states", "method": {"name": "r²SCAN+rVV10, with Löwdin's projections of the states", "program": "our DFT code", "known_error": "In our tests on 61 crystals, our DFT code and VASP agreed within 0.05 eV on a centre and 1 point on a share nine times in ten, but another choice of orbitals often changes a share by 10 to 60% of itself, and typically moves a centre by 0.1 eV, or by 0.3 for an early metal's d and 0.7 for a metal's p."}, "notes": ["Our DFT code projects the states on free atoms' orbitals, made orthogonal by Löwdin's method, and our own script averages over energy, so counts and shares are approximate.", "A shell's centre is the mean energy of the middle 80% of its filled states, over all its element's atoms, and its marks are the means around their 10% and 90% points. Its count includes its share of the bonds, so a formally empty shell has one too.", "What a shell has below the lowest energy that is counted, as in the 2s bands of N, O and F, is left out, so its count can be short.", "In our tests against measurement (in arXiv:1505.05245 and arXiv:2007.11150), r²SCAN put the d states of Zn and Cd 1.6 to 3.2 eV too high.", "Energies are from the valence-band top, and states are counted down to −12 eV, or −17 for Zn 3d. A shell may have gaps between its marks, so its centre is a mean and needn't be a level. Weight in a distant band can pull a mark far out, and the centre too.", "The shares of the highest filled and the lowest empty state are means over any states that are degenerate with them. Those within 0.3 eV can differ, since a flatter band nearby can outweigh that state.", "The remaining notes are on the crystal's structure and ground state.", "The gap in r²SCAN+rVV10 is typically 20 to 30% too narrow, by our tests."], "caution": "Some of these results are doubtful; see the notes after them.", "values": {"filled_shells": {"N 2p": {"electrons_per_atom": 3.9, "centre_eV": -6.78, "lower_mark_eV": -8.5, "upper_mark_eV": -3.5}, "H 1s": {"electrons_per_atom": 0.6, "centre_eV": -5.36, "lower_mark_eV": -9.6, "upper_mark_eV": -2.4}, "Zn 3d": {"electrons_per_atom": 9.9, "centre_eV": -3.84, "lower_mark_eV": -5.5, "upper_mark_eV": -1.8}, "C 2p": {"electrons_per_atom": 2.6, "centre_eV": -4.31, "lower_mark_eV": -8.5, "upper_mark_eV": -1.9}, "P 3p": {"electrons_per_atom": 1.1, "centre_eV": -5.27, "lower_mark_eV": -7.8, "upper_mark_eV": -2.6}, "O 2p": {"electrons_per_atom": 5.0, "centre_eV": -2.89, "lower_mark_eV": -6.9, "upper_mark_eV": -0.4}}, "shares_within_0.3_eV_of_the_valence_band_top_percent": {"O 2p": 85, "C 2p": 7, "Zn 3d": 3, "H 1s": 2, "N 2p": 1, "the rest": 2}, "shares_within_0.3_eV_of_the_conduction_band_bottom_percent": {"H 1s": 17, "O 2p": 9, "C 2p": 5, "N 2p": 1, "the rest": 68}, "shares_of_the_highest_filled_state_percent": {"O 2p": 83, "C 2p": 10, "H 1s": 3, "N 2p": 1, "the rest": 2}, "shares_of_the_lowest_empty_state_percent": {"H 1s": 20, "O 2p": 7, "C 2p": 4, "N 2p": 1, "the rest": 69}}, "structure": {"cell": {"a": 9.252, "b": 5.082, "c": 15.151, "beta": 93.9}, "sites": [["N", "4e", 0.2058, 0.1831, 0.318], ["H", "4e", 0.0664, 0.2017, 0.0173], ["H", "4e", 0.0901, 0.0006, 0.8659], ["H", "4e", 0.1609, 0.0158, 0.4831], ["H", "4e", 0.1787, 0.2495, 0.2544], ["H", "4e", 0.207, -0.0188, 0.3174], ["H", "4e", 0.2481, 0.1743, 0.9929], ["H", "4e", 0.3091, 0.2439, 0.3375], ["H", "4e", 0.4627, 0.7336, 0.5101], ["Zn", "4e", 0.3441, 0.6578, 0.1682], ["C", "4e", 0.047, 0.6608, 0.1488], ["C", "4e", 0.0985, 0.2121, 0.8777], ["C", "4e", 0.1463, 0.2272, 0.4734], ["P", "4e", 0.4742, 0.659, 0.3667], ["O", "4e", 0.0488, 0.0574, 0.6854], ["O", "4e", 0.1569, 0.7074, 0.6275], ["O", "4e", 0.3515, 0.7057, 0.2963], ["O", "4e", 0.384, 0.2112, 0.6529], ["O", "4e", 0.4115, 0.7224, 0.9526], ["O", "4e", 0.5014, 0.6398, 0.6173]], "relaxed_in": "r²SCAN+rVV10", "starting_structure": "a measured one from the Crystallography Open Database"}, "ground_state": {"method": "r²SCAN+rVV10", "program": "our DFT code", "energy_above_hull_meV_per_atom": 78, "magnetic_order": "none"}, "notes_on_the_results": {"notes": ["The rest of the states lies in shells that aren't named, such as most elements' outer s, or in no orbital, as between the atoms. At the conduction-band bottom it is so large that the named shells are a poor description. Most metals' empty p shells aren't projected on, so their neighbours' counts and shares take in part of that weight."]}, "run_times": {"this_property": ["Our DFT code, r²SCAN+rVV10 single point with density of states (80 atoms, 45 k-points, 264-point k-mesh for the density of states): 5.4 min on 16 vCPUs (AMD EPYC)."]}}